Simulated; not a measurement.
{"material": "amorphous Hf₅₃Ta₄₇ oxide", "family": "amorphous high-κ oxides", "design": {"base": "Hf", "second": "Ta", "second_percent": 47, "third": null, "third_percent": 0, "fourth": null, "fourth_percent": 0, "nitrogen": 0}, "nominal_atomic_percent": {"Hf": 16.38, "O": 69.09, "Ta": 14.53}, "method": "One cell of this glass, which learned potentials quenched from the melt and DFT then relaxed. One cell's values scatter about the glass's. Springs kept the hot anions from pairing. So fast a quench leaves more disorder than a real glass has, and the composition may really crystallise or unmix. VASP then calculated the cells in r²SCAN+rVV10 at one k-point, without spin. A cell counts as relaxed if no force is over 0.15 eV/Å. A learned potential proposes how the ions follow a strain or a field, and directions in which it slides are pinned. That can leave one cell's modulus a fifth too high. The moduli are Voigt's averages, an upper bound. Neighbours are counted within 1.32 times the cation's usual distance to its three nearest anions, and their means are over the cations. The mean bond length averages each kind of bond's median. The formation energy is from the elements' crystals and molecules, whose runs had their own cutoff and k-meshes, with no correction. The electrons' responses are plain r²SCAN's. The spectrum is of independent electrons on a finer mesh, with the empty bands raised by HSE06's shift. Tauc's line is fitted where α is 30,000 to 200,000 per cm, and no gap is given where it ends well below the cells' lowest transitions. The index is at 633 nm, from ε∞ in a finite field, with that spectrum's dispersion.", "check_against_measurements": {"summary": "Against measurements on dense films and bulk glasses of oxides and oxynitrides, this method's mean error, and its root-mean-square error in a change, were: density 1% low and 5% (45 cases); Young's modulus 18% low and 21% (29 cases); index 1% high and 3% (34 cases); dielectric constant κ 3% low and 37% (76 cases); Tauc gap 13% low and 23% (31 cases, and 1 with no value). Over amorphous materials of all sorts, they were 1% high and 2% for 50 bond lengths, and 1% high and 13% for 53 coordination numbers. No formation energy or thermal conductivity was compared.", "properties": {"density": {"bar": "met", "least_change_taken_as_resolved": "12%"}, "Young's modulus": {"bar": "missed, with an error in a change of 21% (23% among films), against a bar of 11% and 64% for predicting no change", "least_change_taken_as_resolved": "26%"}, "refractive index": {"bar": "missed, with an error in a change of 4.1% among films, against a bar of 3.5% and 19% for predicting no change", "least_change_taken_as_resolved": "7%"}, "dielectric constant κ": {"bar": "missed, with an error in a change of 37% (45% among films), against a bar of 15% and 90% for predicting no change", "least_change_taken_as_resolved": "57%"}, "Tauc gap": {"bar": "missed, with an error in a change of 23%, against a bar of 9% and 39% for predicting no change", "least_change_taken_as_resolved": "26%"}, "mean bond length": {"bar": "missed, with an error in a change of 2.7% among films, against a bar of 2% and 22% for predicting no change", "least_change_taken_as_resolved": "4%"}, "mean coordination number": {"bar": "missed, with an error in a change of 13% (15% among films), against a bar of 10% and 69% for predicting no change", "least_change_taken_as_resolved": "17%"}}}, "atoms_in_the_cell": {"Hf": 16, "O": 67, "Ta": 14}, "density_g_per_cm3": 8.874, "youngs_modulus_gpa": 135.104, "mean_coordination": 6.533, "mean_bond_length_angstrom": 2.068, "formation_energy_ev_per_atom": -3.398, "static_dielectric_constant": 17.989, "refractive_index": 2.126, "tauc_gap_ev": 4.76, "bulk_modulus_gpa": 118.55, "shear_modulus_gpa": 51.564, "electronic_dielectric_constant": 4.365, "hse06_gap_between_levels_at_gamma_ev": 4.696, "failures": [], "structure_from_the_learned_potential": {"cubic_cell_side_angstrom": 10.875, "positions_angstrom": {"Hf": [[8.172, 8.083, 5.718], [5.004, 10.381, 2.665], [1.042, 10.542, 1.475], [2.001, 4.597, 6.849], [10.702, 4.35, 9.989], [5.813, 2.376, 0.781], [5.094, 9.245, 5.901], [6.227, 5.526, 4.832], [5.237, 5.485, 1.619], [10.198, 8.486, 10.331], [0.69, 2.569, 4.247], [4.388, 7.216, 8.978], [3.587, 1.677, 6.622], [9.85, 5.553, 6.46], [3.101, 3.784, 10.115], [7.47, 7.704, 1.621]], "O": [[4.829, 2.487, 9.823], [3.003, 6.288, 7.757], [3.615, 3.438, 7.778], [2.685, 0.289, 5.499], [5.001, 0.17, 6.905], [1.957, 2.241, 10.546], [2.993, 0.776, 8.467], [4.41, 9.113, 9.829], [0.999, 6.582, 2.703], [4.987, 2.331, 5.269], [0.806, 8.563, 8.575], [10.41, 2.139, 9.772], [0.452, 0.756, 7.594], [6.822, 4.025, 1.532], [8.419, 7.213, 10.432], [8.622, 9.854, 10.418], [6.016, 6.817, 0.428], [6.049, 1.48, 2.683], [1.55, 8.734, 5.596], [6.326, 2.295, 7.65], [2.22, 2.858, 5.695], [7.071, 4.59, 9.218], [0.687, 6.294, 7.127], [0.109, 4.099, 5.802], [9.578, 9.595, 6.132], [1.6, 4.782, 0.324], [7.213, 3.6, 4.123], [4.734, 0.551, 0.823], [0.025, 6.481, 10.419], [2.92, 10.086, 2.354], [4.545, 5.165, 9.484], [0.06, 10.523, 10.151], [2.363, 10.734, 10.713], [4.251, 3.79, 1.014], [1.355, 4.044, 8.697], [3.746, 8.535, 7.306], [8.652, 0.653, 8.306], [6.303, 7.127, 8.379], [9.498, 8.303, 1.474], [6.085, 0.128, 9.371], [0.97, 8.576, 0.724], [1.858, 3.851, 3.128], [1.345, 0.841, 3.261], [7.609, 1.746, 0.143], [2.878, 7.122, 10.299], [7.008, 9.517, 6.813], [8.076, 5.861, 5.528], [10.167, 7.137, 5.041], [4.513, 5.061, 3.671], [8.384, 8.324, 3.692], [8.854, 7.262, 7.551], [10.103, 0.681, 1.372], [9.164, 6.007, 2.573], [6.123, 7.544, 5.385], [9.441, 4.054, 0.667], [3.92, 9.109, 4.244], [6.261, 9.202, 1.871], [9.468, 4.972, 8.456], [9.891, 3.256, 3.264], [10.335, 1.285, 5.111], [5.65, 4.85, 6.66], [5.919, 10.677, 4.465], [0.473, 9.295, 3.225], [2.426, 5.873, 5.224], [3.334, 6.38, 1.834], [6.611, 6.33, 2.91], [7.815, 1.118, 5.868]], "Ta": [[9.146, 0.775, 10.636], [6.808, 0.411, 7.717], [2.137, 9.971, 4.216], [8.664, 4.248, 2.327], [1.656, 6.718, 0.678], [9.719, 0.459, 6.605], [1.818, 7.839, 7.239], [7.876, 6.32, 8.922], [5.577, 3.908, 8.267], [1.195, 0.965, 9.381], [4.182, 0.011, 9.94], [10.217, 7.687, 3.227], [2.607, 5.459, 3.456], [6.551, 1.816, 4.534]]}}, "structure_relaxed_by_dft": {"cubic_cell_side_angstrom": 10.653, "positions_angstrom": {"Hf": [[8.045, 8.048, 6.03], [5.051, 9.962, 2.142], [1.292, 10.563, 1.075], [1.553, 3.871, 6.746], [10.248, 4.554, 9.519], [5.74, 2.043, 0.347], [4.85, 9.094, 5.82], [6.15, 5.351, 5.152], [5.444, 4.984, 1.904], [9.869, 8.671, 9.018], [0.758, 2.258, 3.856], [3.7, 7.001, 8.792], [3.858, 1.692, 6.119], [9.467, 5.006, 5.656], [2.737, 3.764, 0.241], [7.802, 7.345, 1.835]], "O": [[4.036, 2.351, 9.627], [2.274, 5.888, 7.672], [3.465, 3.437, 7.164], [3.0, 10.568, 5.324], [4.674, 10.6, 7.276], [1.648, 2.017, 0.379], [2.702, 1.084, 7.858], [4.136, 8.951, 9.217], [1.452, 6.685, 2.593], [5.262, 3.172, 4.769], [0.864, 8.289, 7.759], [10.036, 2.526, 9.657], [0.43, 2.093, 7.248], [6.823, 3.366, 2.42], [8.327, 7.675, 10.563], [8.389, 9.902, 9.58], [6.48, 6.131, 0.604], [5.94, 1.001, 2.745], [1.647, 8.158, 4.719], [5.668, 2.351, 7.21], [2.314, 2.553, 5.181], [6.261, 3.576, 9.758], [10.471, 4.878, 7.428], [0.031, 3.516, 5.241], [9.399, 9.557, 6.683], [1.044, 4.985, 0.363], [7.786, 3.847, 4.743], [4.626, 0.293, 0.462], [10.484, 6.661, 9.65], [2.963, 9.442, 1.913], [3.878, 4.993, 9.542], [10.554, 0.148, 8.592], [2.191, 10.63, 9.916], [4.476, 3.259, 1.35], [1.565, 3.555, 8.951], [3.456, 7.921, 6.743], [8.33, 1.351, 8.024], [5.688, 6.854, 8.734], [9.881, 7.297, 1.834], [6.041, 0.682, 9.149], [0.462, 8.837, 0.087], [1.896, 3.725, 2.755], [1.868, 0.791, 2.926], [7.651, 1.616, 0.596], [2.582, 7.228, 10.431], [6.758, 9.501, 6.645], [7.831, 6.032, 6.06], [10.324, 6.982, 5.63], [4.528, 5.476, 3.78], [8.661, 8.144, 3.957], [8.372, 7.576, 8.033], [10.103, 0.494, 0.778], [9.725, 5.516, 3.647], [6.03, 7.488, 5.351], [9.059, 4.739, 0.901], [4.312, 9.098, 3.866], [6.533, 8.793, 1.9], [8.317, 4.976, 8.978], [9.666, 2.689, 2.854], [10.638, 0.717, 4.957], [5.518, 4.999, 6.984], [5.639, 0.711, 5.265], [0.525, 9.303, 2.91], [1.935, 5.484, 5.161], [3.486, 5.463, 1.542], [7.084, 5.808, 3.059], [8.001, 1.303, 5.622]], "Ta": [[8.89, 0.965, 10.082], [6.648, 0.722, 7.272], [2.35, 9.722, 3.769], [8.654, 4.214, 2.592], [0.926, 6.981, 0.542], [9.758, 0.762, 6.605], [1.583, 7.204, 6.493], [7.392, 6.508, 9.407], [4.968, 3.851, 8.4], [1.217, 1.568, 9.062], [4.03, 0.119, 9.158], [10.491, 7.625, 3.638], [2.608, 5.319, 3.316], [6.653, 2.111, 4.219]]}}, "run_times": ["melt and quench on the learned potential PET-MAD-S 1.6, 4 runs (97 atoms): 7,103 to 10,073 s each on 4 vCPUs (AMD EPYC).", "r²SCAN+rVV10 relaxation in VASP, 6 runs (97 atoms): 545 to 3,005 s each on 16 vCPUs (AMD EPYC, Intel Xeon).", "r²SCAN response to a field in VASP, 4 runs (97 atoms): 885 to 1,838 s each on 16 vCPUs (AMD EPYC, Intel Xeon).", "r²SCAN+rVV10 force constants in VASP, 4 runs (97 atoms): 678 to 1,033 s each on 16 vCPUs (AMD EPYC).", "r²SCAN+rVV10 elastic constants in VASP, 6 runs (97 atoms): 747 to 1,213 s each on 16 vCPUs (AMD EPYC, Intel Xeon).", "HSE06 levels in VASP, 4 runs (97 atoms): 205 to 305 s each on 16 vCPUs (AMD EPYC, Intel Xeon).", "r²SCAN optical spectrum in VASP, 4 runs (97 atoms): 444 to 608 s each on 16 vCPUs (Intel Xeon).", "melt and quench on the learned potential PET-MAD-S 1.6 (with VASP's single points, to correct its pressure), 2 runs (97 atoms): 3,775 to 5,157 s each on 4 vCPUs (AMD EPYC, Intel Xeon)."]}